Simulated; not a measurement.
{"formula": "KH4C2PO6", "space_group": "P2_1", "property": "dielectric response", "method": {"name": "r²SCAN perturbation theory, at 0 K", "program": "dft"}, "notes": ["Any group that turns in the real crystal, and would add to the static permittivity, is held here in one orientation.", "The indices and the reflectance, at normal incidence, hold well below the gap and above the vibrations, and the polarisability is by Clausius and Mossotti's relation. A single permittivity is a mean over directions, and the single index and the reflectance follow from the mean electronic permittivity. The principal indices are listed lowest first, and the birefringence is their spread.", "Tensors have x along a and y in the plane of a and b, and a Born tensor is that of the atom at its site's listed position, with a row for each direction of the field. An element's sites are numbered in the structure's order.", "The listed frequencies are harmonic, at Γ and transverse, with each degenerate set given once. Stability away from Γ wasn't calculated.", "The static permittivity is for a cell that keeps its shape, so it leaves out any part from a piezoelectric strain.", "The remaining notes are on the crystal's structure and ground state.", "The gap in r²SCAN is typically 20 to 30% too narrow, by our tests."], "caution": "Some of these results are doubtful; see the notes after them.", "values": {"static_permittivity": 4.92, "electronic_permittivity": 2.31, "ionic_permittivity": 2.61, "refractive_index": 1.52, "principal_refractive_indices": [1.485, 1.528, 1.544], "birefringence": 0.059, "reflectance_below_the_gap": 0.043, "electronic_polarisability_Å3_per_formula_unit": 11.1, "static_permittivity_tensor": [[4.83, 0, 0.34], [0, 5.86, 0], [0.34, 0, 4.06]], "electronic_permittivity_tensor": [[2.24, 0, 0.07], [0, 2.34, 0], [0.07, 0, 2.35]], "born_charges_e": [{"site": "K", "mean": 1.23, "tensor": [[1.18, -0.01, 0.01], [-0.08, 1.15, 0], [-0.01, 0.01, 1.35]]}, {"site": "H1", "mean": 0.87, "tensor": [[1.52, 0.39, 0.87], [0.54, 0.49, 0.45], [0.47, 0.16, 0.61]]}, {"site": "H2", "mean": 0.07, "tensor": [[0.1, -0.06, -0.02], [-0.03, 0.13, 0.07], [-0.03, -0.05, 0]]}, {"site": "H3", "mean": 0.06, "tensor": [[0.07, -0.04, -0.05], [0.03, 0.13, -0.05], [0.02, -0.11, -0.02]]}, {"site": "H4", "mean": 0.93, "tensor": [[0.34, 0.15, -0.06], [0.37, 2.02, -0.54], [-0.07, -0.23, 0.42]]}, {"site": "C1", "mean": 1.57, "tensor": [[1.09, -0.98, 0.04], [-0.81, 1.76, 0.54], [0.2, 0.48, 1.86]]}, {"site": "C2", "mean": 0.42, "tensor": [[0.22, 0.29, 0.02], [0.13, 0.3, 0.34], [0.03, 0.73, 0.75]]}, {"site": "P", "mean": 3.27, "tensor": [[3.1, 0.18, -0.01], [0.11, 3.42, 0.33], [0.1, -0.16, 3.3]]}, {"site": "O1", "mean": -1.25, "tensor": [[-1.46, 0.86, -0.41], [0.91, -1.47, 0.1], [-0.09, -0.22, -0.81]]}, {"site": "O2", "mean": -1.2, "tensor": [[-0.78, 0.24, 0.05], [0.08, -1.04, -0.58], [-0.22, -0.33, -1.77]]}, {"site": "O3", "mean": -1.58, "tensor": [[-2.18, -0.46, -0.1], [-0.54, -1.27, -0.12], [0.04, 0.1, -1.29]]}, {"site": "O4", "mean": -1.28, "tensor": [[-0.72, -0.11, -0.2], [-0.1, -0.94, -0.09], [-0.22, -0.15, -2.17]]}, {"site": "O5", "mean": -1.61, "tensor": [[-1.16, -0.34, -0.13], [-0.44, -2.36, -0.22], [-0.13, -0.28, -1.32]]}, {"site": "O6", "mean": -1.51, "tensor": [[-1.3, -0.36, 0], [-0.33, -2.32, -0.19], [-0.09, -0.18, -0.91]]}], "infrared_active_frequencies_cm-1": [62, 71, 77, 89, 91, 96, 102, 111, 116, 118, 126, 132, 132, 138, 151, 153, 172, 175, 179, 191, 193, 226, 232, 285, 289, 368, 369, 378, 411, 449, 458, 496, 503, 524, 534, 548, 578, 590, 591, 680, 689, 851, 857, 910, 911, 947, 959, 993, 997, 1012, 1016, 1043, 1050, 1080, 1093, 1107, 1107, 1144, 1151, 1264, 1268, 1282, 1283, 1335, 1343, 1379, 1380, 1457, 1463, 1498, 1502, 1666, 1682, 2454, 2459, 2486, 2492, 3038, 3039, 3112, 3113], "permittivity_that_each_adds": [0.0, 0.04, 0.03, 0.03, 0.04, 0.29, 0.03, 0.0, 0.06, 0.01, 0.14, 0.09, 0.01, 0.12, 0.02, 0.07, 0.08, 0.05, 0.1, 0.19, 0.08, 0.1, 0.02, 0.08, 0.05, 0.0, 0.0, 0.05, 0.07, 0.0, 0.0, 0.02, 0.08, 0.0, 0.0, 0.08, 0.0, 0.01, 0.0, 0.0, 0.01, 0.01, 0.02, 0.0, 0.01, 0.01, 0.0, 0.02, 0.03, 0.0, 0.0, 0.04, 0.01, 0.0, 0.04, 0.02, 0.0, 0.03, 0.07, 0.0, 0.01, 0.01, 0.0, 0.01, 0.01, 0.0, 0.0, 0.0, 0.0, 0.0, 0.0, 0.02, 0.01, 0.08, 0.01, 0.06, 0.0, 0.0, 0.0, 0.0, 0.0], "other_optical_frequencies_cm-1": [], "highest_polar_longitudinal_frequency_cm-1": 3113}, "structure": {"cell": {"a": 7.89, "b": 4.591, "c": 8.589, "beta": 100.09}, "sites": [["K", "2a", 0.2136, 0, 0.0305], ["H", "2a", 0.0492, 0.3714, 0.7137], ["H", "2a", 0.2142, 0.2611, 0.4991], ["H", "2a", 0.3813, 0.3989, 0.4077], ["H", "2a", 0.4781, 0.1029, 0.792], ["C", "2a", 0.1343, 0.5863, 0.33], ["C", "2a", 0.2691, 0.4602, 0.4583], ["P", "2a", 0.3692, 0.5536, 0.7617], ["O", "2a", 0.0579, 0.8196, 0.3699], ["O", "2a", 0.1012, 0.4705, 0.199], ["O", "2a", 0.2129, 0.4367, 0.8205], ["O", "2a", 0.318, 0.6643, 0.583], ["O", "2a", 0.4549, 0.8095, 0.8524], ["O", "2a", 0.4941, 0.8078, 0.2454]], "relaxed_in": "r²SCAN", "starting_structure": "a measured one from the Crystallography Open Database"}, "ground_state": {"method": "r²SCAN", "program": "dft", "energy_above_hull_meV_per_atom": 101, "magnetic_order": "none"}, "notes_on_the_results": {"notes": ["Of the 2.61 that the ions add to the mean permittivity, 0.29 comes from the vibration at 96 cm⁻¹ (kinetic energy 64% K and 27% O). The polar vibrations' mean frequency, weighted by what each adds and taken over inverse squares, is 165 cm⁻¹. That leaves out those under 89 cm⁻¹, which together add only 0.07.", "The lowest optical vibration's kinetic energy is 47% O, 25% K and 21% P, and the highest one's 91% H.", "A proton lies in a short hydrogen bond, which harmonic vibrations describe poorly."], "on_the_method": {"known_error": "In our tests against measurements, in r²SCAN, electronic permittivities of main-group and closed-shell compounds were typically 4% too high (65 crystals), and static ones under 20 were 4% off (85, mostly measured at room temperature), but no tested crystal was molecular or hydrogen-bonded."}}, "run_times": {"this_property": ["r²SCAN DFPT Γ-point phonons, permittivity and Born charges with their ground state (28 atoms, 32 k-points, further k-points of its own for the field's response): 52 s on 16 vCPUs (AMD EPYC)."]}}